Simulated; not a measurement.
{"formula": "Ba2SnO4", "space_group": "I4/mmm", "property": "surface energy and band edges", "of": {"face": "(1 1 0)", "termination": "half a plane of O, with Ba2SnO2 at 1.47 Å beneath it as cut"}, "method": {"name": "r²SCAN on a slab, with HSE06 for the band edges that are marked so", "program": "dft", "known_error": "In our tests on ten faces, ionisation energies were on average 0.4 eV off in HSE06 and 0.8 in r²SCAN, and up to 1.1 and 1.7 too low (MgO), and seven faces' affinities 0.3 and 0.4 eV off on average, and up to 0.9 and 1.2; the surface energy is untested."}, "notes": ["The band edges are the crystal's own, and leave out the face's states in the gap.", "The cut leaves half of one plane on each side, and a face that ends in a whole plane can have very different values.", "The cut breaks 20.4 Ba–O (2.85 to 2.94 Å) and 5.1 Sn–O (2.08 Å) bonds per nm², for the two new faces together.", "The slab is bare and stoichiometric. A learned potential (PET-OMat) chose its cut and starting positions, from which r²SCAN relaxed it, with its middle held. A reconstruction may have been missed.", "The values leave out spin–orbit coupling.", "The remaining notes are on the crystal's structure and ground state.", "The gap in r²SCAN is typically 20 to 30% too narrow, by our tests."], "caution": "Some of these results are doubtful; see the notes after them.", "values": {"surface_energy_J_per_m2": 0.99, "ionisation_energy_eV": 5.86, "electron_affinity_eV": 2.41, "ionisation_energy_hse06_eV": 6.56, "electron_affinity_hse06_eV": 2.19, "gap_at_face_eV": 2.71, "filled_surface_states_above_valence_top_eV": 0.34, "empty_surface_states_below_conduction_bottom_eV": 0.4, "tensile_surface_stress_averaged_over_directions_N_per_m": 0.6, "outer_atoms_move_out_from_slab_middle_A": {"O": -0.33}}, "structure": {"cell": {"a": 4.159, "c": 13.311}, "sites": [["Ba", "4e", 0, 0, 0.3538], ["Sn", "2a", 0, 0, 0], ["O", "4c", 0, 0.5, 0], ["O", "4e", 0, 0, 0.1552]], "relaxed_in": "r²SCAN", "starting_structure": "a measured one from the Crystallography Open Database", "slab": {"atoms": 42, "thickness_A": 17.6, "surface_cell": {"a": 5.88, "b": 7.28, "gamma": 113.8}}}, "ground_state": {"method": "r²SCAN", "program": "dft", "energy_above_hull_meV_per_atom": 0, "magnetic_order": "none"}, "notes_on_the_results": {"notes": ["The surface stress isn't converged with thickness: a thinner slab gives 0.4 N/m."]}, "run_times": {"this_property": ["The learned potential PET-OMat, first guess at the structure, which DFT may not use (7 atoms): 11 s on 4 vCPUs (Intel Xeon).", "The learned potential PET-OMat, screening and relaxations of candidate slabs, 3 runs (at most 128 atoms): from 34 s (1 face) to 4.4 min (13 faces) on 16 vCPUs (AMD EPYC), summing to 5.8 min.", "r²SCAN relaxation in a fixed cell, 2 runs (16 k-points, cell with vacuum): 19 s (21 atoms, 2 steps) and 25 s (14 atoms, 3 steps) on 4 vCPUs.", "r²SCAN relaxation in a fixed cell, 4 runs (cell with vacuum): from 95 s (28 atoms, 9 k-points, 5 steps) to 5.4 min (56 atoms, 8 k-points, 7 steps) on 16 vCPUs, summing to 11 min.", "r²SCAN single point, 10 runs: from 4 s (7 atoms, 100 k-points) to 48 s (28 atoms, 16 k-points, cell with vacuum) on 4 vCPUs, summing to 3.6 min.", "r²SCAN single point, 2 runs (cell with vacuum): 45 s (42 atoms, 16 k-points) and 48 s (56 atoms, 10 k-points) on 16 vCPUs (AMD EPYC).", "r²SCAN single point with band energies, 3 runs (cell with vacuum): from 12 s (21 atoms, 25 k-points, bands at 23 k-points) to 2.4 min (42 atoms, 16 k-points, bands at 26 k-points) on 16 vCPUs, summing to 4.3 min.", "r²SCAN single point with band energies (7 atoms, 75 k-points, bands at 1 k-point): 2 s on 4 vCPUs (AMD EPYC).", "HSE06 single point with band energies (7 atoms, 75 k-points, bands at 4 k-points): 52 s on 16 vCPUs (Intel Xeon).", "HSE06 single point, 3 runs (cell with vacuum): from 32 s (14 atoms, 9 k-points) to 4.8 min (28 atoms, 9 k-points) on 16 vCPUs, summing to 8.0 min.", "Together these used 8.8 vCPU-hours.", "These runs were for 3 cuts of its faces together."]}}